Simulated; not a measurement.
{"formula": "C19H11NO2", "space_group": "Pc", "property": "band gap", "method": {"name": "HSE06, without phonons or spin–orbit coupling, but for the values that name the coupling", "program": "dft", "known_error": ""}, "notes": ["Coordinates of k are in the reciprocal axes of the conventional cell."], "structure": {"cell": {"a": 5.772, "b": 3.737, "c": 29.77, "beta": 94.27}, "sites": [["C", "2a", 0, -0.0194, 0], ["C", "2a", 0.0388, 0.4003, 0.8009], ["C", "2a", 0.0741, 0.4096, 0.213], ["C", "2a", 0.2409, 0.4361, 0.2875], ["C", "2a", 0.2622, 0.3364, 0.243], ["C", "2a", 0.4715, 0.1837, 0.9336], ["C", "2a", 0.5093, 0.063, 0.8906], ["C", "2a", 0.5574, 0.458, 0.5904], ["C", "2a", 0.6528, 0.1384, 0.966], ["C", "2a", 0.7201, 0.0961, 0.3811], ["C", "2a", 0.7234, 0.3964, 0.6845], ["C", "2a", 0.7776, 0.3938, 0.1045], ["C", "2a", 0.8434, 0.4508, 0.1515], ["C", "2a", 0.8519, 0.3277, 0.7702], ["C", "2a", 0.8663, -0.0232, 0.9579], ["C", "2a", 0.8646, 0.143, 0.0302], ["C", "2a", 0.8696, 0.4226, 0.7251], ["C", "2a", 0.8994, 0.1419, 0.4141], ["C", "2a", 0.9152, 0.2164, 0.0764], ["H", "2a", 0.028, 0.3266, 0.8359], ["H", "2a", 0.0611, 0.2671, 0.4063], ["H", "2a", 0.0825, 0.1191, 0.0901], ["H", "2a", 0.1726, 0.1215, 0.5085], ["H", "2a", 0.3103, 0.3083, 0.9416], ["H", "2a", 0.3838, 0.3854, 0.3124], ["H", "2a", 0.4168, 0.207, 0.2324], ["H", "2a", 0.3727, 0.0923, 0.8639], ["H", "2a", 0.5512, 0.2839, 0.6795], ["H", "2a", 0.6968, 0.1987, 0.7808], ["H", "2a", 0.7429, 0.1885, 0.3472], ["O", "2a", 0.0579, 0.3318, 0.1681], ["O", "2a", 0.6518, 0.2407, 0.0098], ["N", "2a", 0.3797, 0.3208, 0.582]], "relaxed_in": "r²SCAN+rVV10", "starting_structure": "a measured one from the Crystallography Open Database"}, "values": {"band_gap_eV": 2.12, "gap_type": "direct", "valence_top_at": "zone-boundary point k = (0.5, 0, 0)", "conduction_bottom_at": "zone-boundary point k = (0.5, 0, 0)", "least_direct_gap_eV": 2.12, "band_gap_with_spin_orbit_eV": 2.12}, "ground_state": {"method": "r²SCAN+rVV10", "program": "dft", "energy_above_hull_meV_per_atom": 266, "band_gap_eV": 1.64, "magnetic_order": "none"}, "notes_on_the_results": {"notes": ["Spin–orbit coupling doesn't change the gap in r²SCAN on this structure, and so is taken not to change HSE06's.", "The remaining notes are on the crystal's structure and ground state.", "Its volume ends 7% smaller than in the measured structure from which it began. The calculation leaves out thermal and zero-point expansion."]}, "run_times": {"this_property": ["HSE06 single point with band energies (66 atoms, 24 k-points, bands at 4 k-points): 57 s on 32 vCPUs (Intel Xeon).", "r²SCAN single point, 2 runs (66 atoms): 7 s (24 k-points) and 18 s (60 k-points) on 16 vCPUs (AMD EPYC).", "r²SCAN single point with band energies, 2 runs (66 atoms, 24 k-points): 29 s (bands at 49 k-points) and 29 s (bands at 12 k-points) on 16 vCPUs (Intel Xeon).", "r²SCAN+SOC single point with band energies (66 atoms, 24 k-points, with a search for the band edges over many further k-points): 98 s on 16 vCPUs (AMD EPYC).", "Together these used 79 vCPU-minutes.", "Of these, the runs added for a study of the band edges with spin–orbit coupling (methods run: r²SCAN, r²SCAN+SOC) used 48 vCPU-minutes.", "A calculation may also rest on runs that weren't added for it."]}}